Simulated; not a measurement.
{"step": "SiH3N(CH3)2* → SiH2N(CH3)2* + H*", "covered_by": "Si*, 18 in the cell, or 16.1 a nm²", "face": "CoSi₂(111)", "about": "Part of a network of reactions for the thermal atomic layer deposition of CoSi2 on itself. The slab was cut from the crystal at rev-vdW-DF2's lattice (a = 5.349 Å), and is 10.7 Å thick, with its lowest 50% of atoms held and Si outermost. In rev-vdW-DF2 it had the lowest surface energy of 18 endings of 9 low-index faces that aren't polar, each in its smallest cell, at chemical potentials midway between those of the film's equilibria with its two neighbouring solids. In rev-vdW-DF2's tests of this slab with Cl, CO and an adatom, a finer k-mesh than the energies' moved an energy of adsorption by up to 0.02 eV (1.6%), a wider cell (where the site was the same) by 0.01 eV (1.2%), and more held layers by 0.09 eV (7.5%), where the percentages are of those energies' mean size.", "method": "Plane-wave PAW DFT in our DFT code. rev-vdW-DF2 made the structures and vibrations, from starts that learned potentials proposed, and r²SCAN+rVV10, optB88-vdW and RPBE are single points on those structures. optB88-vdW is close kin to rev-vdW-DF2, so their agreement shows little. RPBE has no dispersion, so it binds large fragments too weakly, to the slab and to each other. A star marks what is adsorbed. Energies are electronic, with no zero-point energy unless they say so. PET-MAD ran with D3 dispersion. The slab is Co36Si72, with its lowest 54 atoms held, in a cell of 1.12 nm² by 30 Å, with a dipole correction. Its k-mesh is 2×2 shifted for structures and 3×3 shifted for energies, which are extrapolated from a Gaussian smearing of 0.2 eV. Each energy had a search for lower electronic states. rev-vdW-DF2's also tested for a magnet, and the other methods have spin only where it found one. In a bond or a structure the slab's atoms are marked (s) and the layer's (l), and z is from the slab's highest atom under the layer alone. Atoms count as bonded within 1.22 times the sum of their covalent radii plus 0.1 Å, and hollows of different stacking aren't told apart. Wavenumbers are with the slab held still, so by the reduced mass the stretch of a bond to one of its atoms is too low, by up to about half where that atom is much the lighter. The layer is held still too, so the stretch of a heavy atom's bond to one of its light atoms can be several times too low. The layer serves as the surface. Its atoms stay near their places in the lowest arrangement found in which all touch the slab, and none of the slab's moves by over about 1.8 Å. Each energy is taken against that layer alone. Whatever the equation names is added to the whole layer. Whether such a layer would form, or last at a process's temperature, isn't tested here. Each reactant and product is at its lowest found, in a cell of its own with the whole layer. But SiH3N(CH3)2* was sought by landing the free molecule, so a lower form may lie behind a barrier. A path may pass through such a form, and the values still count from the given one.", "the_layer_alone_in_rev-vdW-DF2": {"copies_by_their_bonds": {"Si to 1 Si": 9, "Si to 1 Co and 3 Si": 9}, "contacts_of_bonding_length_between_copies": {"Si–Si": 27}}, "search": "The learned potential PET-MAD began 18 scans and 40 guesses with the bonds half made, and refined the lowest. DFT tried 2 of its lowest paths, and a lower one may exist. Moves between sites are taken to be faster than the step.", "known_errors": ["Against 15 barriers of small molecules on Ru, Rh, Ir and NiAl, derived from measurements (three are those of functionals that match molecular beams, one of them RPBE), the mean absolute error was 0.41 eV (46% of the mean size) in rev-vdW-DF2, 0.50 (55%) in r²SCAN+rVV10, 0.35 (39%) in optB88-vdW and 0.16 (18%) in RPBE. On average rev-vdW-DF2 put the 7 from the gas 0.56 eV (77%) too low, the 5 splittings on the surface 0.29 eV (31%) too low and the 3 recombinations 0.28 eV (22%) too high. In rev-vdW-DF2, 29 differences between them of over 0.2 eV (0.87 on average) were 58% off, and 86% had the right sign. So rev-vdW-DF2 missed our pass mark (0.2 eV and 25%, with differences under 50% off and 85% right in sign). RPBE met it. Trends between faces are barely tested. No measured case had a halogen, a precursor or a large ligand, or was on Mo or a silicide.", "That check is of clean faces. Among spectators only two values were checked, water's binding among O on Ru and CO's barrier to burning among O on Rh (with 0.44 of a layer, against the measured 0.5), and the mean absolute error was 0.18 eV (20% of the mean size) in rev-vdW-DF2, 0.33 (37%) in r²SCAN+rVV10, 0.18 (21%) in optB88-vdW and 0.27 (30%) in RPBE. These are too few for a pass.", "A lower arrangement may exist. A fragment that is no step's reactant has seldom had such a start.", "Of 161 random states and tops on covered faces, a search twice as long from another seed found one lower by over 0.1 eV for 29 (18%), by 1.12 eV at most, and only a higher one for 25. It found one for 1 of the 2 that had none.", "In 14 random cases with no spin in the narrower cells, VASP's r²SCAN+rVV10 gave the saddles' heights over their two ends within 0.008 eV of this program's on average (1.0% of their mean size), and 0.04 eV at worst."], "outcome": "The top is a saddle that was converged on DFT's forces, with a negative curvature along its mode. DFT relaxations from its two sides gave the structures before and after it. Those could stop at 0.05 eV/Å, so either may be a shelf and no true minimum.", "top_above_the_reactants_eV": {"covered": {"rev-vdW-DF2": 0.45, "r²SCAN+rVV10": 0.44, "optB88-vdW": 0.52, "RPBE": 0.46, "range": "0.08 eV, 17% of their mean size (0.08 eV without RPBE)"}, "clean": {"rev-vdW-DF2": 0.42, "r²SCAN+rVV10": 0.33, "optB88-vdW": 0.49, "RPBE": 0.5}}, "top_above_the_free_molecule_eV": {"covered": {"rev-vdW-DF2": -0.33, "r²SCAN+rVV10": -0.56, "optB88-vdW": -0.3, "RPBE": 0.84, "range": "1.40 eV, 276% of their mean size (0.26 eV without RPBE)", "signs": "differ, but only by RPBE's"}, "clean": {"rev-vdW-DF2": -0.58, "r²SCAN+rVV10": -0.82, "optB88-vdW": -0.54, "RPBE": 0.57}}, "rise_of_the_top_from_the_clean_face_eV": {"rev-vdW-DF2": 0.26, "r²SCAN+rVV10": 0.26, "optB88-vdW": 0.25, "RPBE": 0.28, "range": "0.03 eV, 11% of their mean size (0.01 eV without RPBE)", "signs": "agree"}, "rates": {"about": "By transition-state theory, at kT/h over the highest in free energy of the top and the two sides, with no tunnelling, diffusion or count of equivalent paths. Where two fragments meet, a constant is per site, and is to be multiplied by both coverages. The adsorbate's atoms vibrate harmonically on a rigid slab, with imaginary modes and those under 50 cm⁻¹ raised to that, which understates the entropy of what is loosely bound. They leave out the layer's own vibrations and the entropy of its arrangements. The products apart have no energy here, so no rise to them is counted.", "°C": [200, 300, 400], "forward": {"rev-vdW-DF2_zero_point_change_to_the_top_eV": -0.11, "rev-vdW-DF2_prefactor_over_the_top_at_300_°C_per_s": "1.7e+12", "log10_rate_constant_per_s": {"rev-vdW-DF2": [8.6, 9.3, 9.7], "r²SCAN+rVV10": [8.8, 9.4, 9.8], "optB88-vdW": [7.9, 8.7, 9.2], "RPBE": [8.5, 9.1, 9.6], "range": [0.9, 0.7, 0.6], "range_without_RPBE": [0.9, 0.7, 0.6]}}, "from_the_gas": {"about": "Of an ideal gas that is trapped at every collision, and then either leaves or takes this step, on 15 sites a nm².", "collisions_per_site_and_s_at_10_Pa": [9300.0, 8500.0, 7800.0], "log10_chance_per_collision": {"rev-vdW-DF2": [-2.5, -3.0, -3.4], "r²SCAN+rVV10": [-0.3, -1.0, -1.6], "optB88-vdW": [-2.8, -3.3, -3.6], "RPBE": [-14.9, -13.3, -12.1], "range": [14.6, 12.3, 10.5], "range_without_RPBE": [2.5, 2.3, 2.0]}}}, "in_rev-vdW-DF2": {"apart": {"SiH3N(CH3)2*": "N to 1 Si", "H*": "H to 1 Si"}, "along_the_path": {"before": {"eV_against_the_top_on_the_structures_mesh": -0.44, "parting_Si10–H13_Å": 1.48, "bonded": "N to 1 Si"}, "top": {"eV_against_the_top_on_the_structures_mesh": 0.0, "parting_Si10–H13_Å": 1.79, "bonded": "N to 1 Si; Si to 1 Si; H to 1 Si"}, "after": {"eV_against_the_top_on_the_structures_mesh": -0.84, "parting_Si10–H13_Å": 3.52, "bonded": "N to 1 Si; Si to 1 Si; H to 1 Si"}}, "at_the_top": {"bonds_to_the_slab_Å": {"N5–Si(l)": [1.93], "Si10–Si(l)": [2.46], "H13–Si(l)": [1.78]}, "own_bonds_Å": {"C1–N5": 1.5, "N5–C6": 1.49, "N5–Si10": 1.96, "Si10–H11": 1.51, "Si10–H12": 1.5, "Si10–H13": 1.79}, "bader_charge_e": -0.48, "bader_charges_e": {"C1": 0.26, "N5": -1.47, "C6": 0.27, "Si10": 2.02}, "work_function_eV": {"the_layer_alone": 5.13, "with_it": 4.14}, "wavenumbers_cm-1": "398i 102 138 142 205 220 224 256 288 310 321 429 473 487 621 818 848 871 894 987 1060 1081 1095 1148 1192 1384 1409 1417 1430 1439 1448 2017 2077 2929 2935 3006 3006 3025 3042", "structure_Å": "C1 0.00 0.00 5.09; H2 0.54 -0.83 4.62; H3 0.60 0.92 5.01; H4 -0.16 -0.24 6.16; N5 -1.32 0.21 4.42; C6 -1.98 1.38 5.08; H7 -2.07 1.18 6.16; H8 -1.38 2.29 4.92; H9 -2.98 1.54 4.66; Si10 -2.45 -1.39 4.55; H11 -1.25 -2.26 4.87; H12 -3.16 -1.30 5.87; H13 -3.71 -0.37 3.81; Si(l) -1.08 0.45 2.52; Si(l) -2.99 -2.78 2.59; Si(l) -4.74 0.40 2.58"}}, "notes": ["SiH3N(CH3)2* is taken as it lands from the gas, with no full bond from its Si to the slab. A form with one may be much lower, and may be the one in which it lands on another face.", "On the clean face, the saddle's mode hardly changes the reacting Si–H distance, so it's mainly another motion, such as a turn, a slide or an approach to the slab.", "The two faces' tops are bound in unlike ways, so their difference includes a change of path.", "In RPBE the reactant lies above the free molecule at this structure, so barriers and rates from that state mean little there."], "run_times": ["a search for a fragment's layers with the learned potential PET-MAD (134 atoms): 4,875 s on 16 vCPUs (AMD EPYC).", "anneals by molecular dynamics, and relaxations with a learned potential, and not DFT (126 atoms): 145 s on one shared H100.", "relaxations with a learned potential, and not DFT (126 atoms): 2 s on one shared H100.", "rev-vdW-DF2 relaxation of a slab in our DFT code, 3 runs (126 atoms): 55 to 87 s each on 16 vCPUs (AMD EPYC, Intel Xeon).", "rev-vdW-DF2 single point on a slab in our DFT code, with a search for lower electronic states, 4 runs (126 to 139 atoms): 33 to 522 s each on 16 vCPUs (AMD EPYC).", "a search for a fragment's poses with the learned potential PET-MAD (139 atoms): 1,208 s on 16 vCPUs (AMD EPYC).", "a search for a step's saddles with the learned potential PET-MAD (139 atoms): 2,173 s on 16 vCPUs (AMD EPYC).", "rev-vdW-DF2 search for a saddle and its ends in our DFT code, with the learned potential PET-MAD choosing the steps (139 atoms): 3,264 s on 16 vCPUs (AMD EPYC).", "r²SCAN+rVV10 single point on a slab in our DFT code, with a search for lower electronic states, 2 runs (126 to 139 atoms): 220 to 379 s each on 16 vCPUs (AMD EPYC).", "optB88-vdW single point on a slab in our DFT code, with a search for lower electronic states, 2 runs (126 to 139 atoms): 64 to 85 s each on 16 vCPUs (AMD EPYC).", "RPBE single point on a slab in our DFT code, with a search for lower electronic states, 2 runs (126 to 139 atoms): 37 to 60 s each on 16 vCPUs (AMD EPYC).", "rev-vdW-DF2 force constants of an adsorbate by finite differences in our DFT code, 3 runs (139 atoms): 434 to 755 s each on 16 vCPUs (AMD EPYC)."]}